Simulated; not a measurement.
{"formula": "Bi6VO12", "space_group": "R-3", "property": "shifts of the vibrations at Γ with pressure", "method": {"name": "harmonic modes at Γ, from force constants by perturbation theory in r²SCAN, in cells with 2% less and more volume, with the shape and atoms relaxed", "program": "The DFT code, with our own scripts for the modes and their slopes", "known_error": "In our only test on a metal, Sb, the slope was nearly twice the measured one, while in 14 insulators without moments, half of 62 measured slopes, all under 10 cm⁻¹ per GPa, were met within 0.4."}, "notes": ["A Grüneisen parameter is −d ln ν/d ln V, and a slope is that times the frequency over the bulk modulus, both at zero pressure and 0 K.", "A line whose frequency is imaginary or zero is given no shift.", "Under 50 cm⁻¹ neither a Grüneisen parameter nor a slope counts as a value, since a small error in the forces can change them much.", "In our tests, two codes' Grüneisen parameters differed by up to 0.15 for lines above 170 cm⁻¹, and mostly by up to 0.4 for those from 90 to 150, and none under 90 was compared. For a line near 90 cm⁻¹ that pressure softens fast, they were −5.9 and −4.4.", "An imaginary frequency means that in r²SCAN the crystal would distort along that vibration.", "A negative frequency is an imaginary one.", "The k-points can move a metal's low modes far: in our tests a denser mesh raised one by half in one metal, and made a large imaginary one real in another.", "Wavevectors q are in the reciprocal axes of the conventional cell.", "The vibrations are calculated without spin–orbit coupling, which can shift them with such heavy atoms."], "caution": "Some of these results are doubtful; see the notes after them.", "values": {"highest_mode_slope_cm-1_per_GPa": null, "highest_mode_gruneisen_parameter": null, "least_gruneisen_parameter_of_modes_from_50_cm-1": null, "modes": [{"frequency_cm-1": -117, "symmetry": "Eu", "allowed_in": "infrared", "gruneisen_parameter": null, "slope_cm-1_per_GPa": null, "kinetic_energy_and_motion": "O 68%, Bi 21%"}, {"frequency_cm-1": 33, "symmetry": "Au", "allowed_in": "infrared", "gruneisen_parameter": null, "slope_cm-1_per_GPa": null, "kinetic_energy_and_motion": "O 49%, Bi 38%"}, {"frequency_cm-1": 66, "symmetry": "Eg", "allowed_in": "Raman", "gruneisen_parameter": null, "slope_cm-1_per_GPa": null, "kinetic_energy_and_motion": "Bi 93%"}, {"frequency_cm-1": 73, "symmetry": "Ag", "allowed_in": "Raman", "gruneisen_parameter": null, "slope_cm-1_per_GPa": null, "kinetic_energy_and_motion": "Bi 98%"}, {"frequency_cm-1": 79, "symmetry": "Eu", "allowed_in": "infrared", "gruneisen_parameter": null, "slope_cm-1_per_GPa": null, "kinetic_energy_and_motion": "Bi 77%, O 19%"}, {"frequency_cm-1": 89, "symmetry": "Au", "allowed_in": "infrared", "gruneisen_parameter": null, "slope_cm-1_per_GPa": null, "kinetic_energy_and_motion": "Bi 64%, O 34%"}, {"frequency_cm-1": 91, "symmetry": "Ag", "allowed_in": "Raman", "gruneisen_parameter": null, "slope_cm-1_per_GPa": null, "kinetic_energy_and_motion": "Bi 97%"}, {"frequency_cm-1": 100, "symmetry": "Eg", "allowed_in": "Raman", "gruneisen_parameter": null, "slope_cm-1_per_GPa": null, "kinetic_energy_and_motion": "Bi 93%"}, {"frequency_cm-1": 127, "symmetry": "Eu", "allowed_in": "infrared", "gruneisen_parameter": null, "slope_cm-1_per_GPa": null, "kinetic_energy_and_motion": "Bi 77%, O 18%"}, {"frequency_cm-1": 134, "symmetry": "Ag", "allowed_in": "Raman", "gruneisen_parameter": null, "slope_cm-1_per_GPa": null, "kinetic_energy_and_motion": "Bi 84%, O 16%"}, {"frequency_cm-1": 139, "symmetry": "Eg", "allowed_in": "Raman", "gruneisen_parameter": null, "slope_cm-1_per_GPa": null, "kinetic_energy_and_motion": "Bi 81%, O 19%"}, {"frequency_cm-1": 143, "symmetry": "Au", "allowed_in": "infrared", "gruneisen_parameter": null, "slope_cm-1_per_GPa": null, "kinetic_energy_and_motion": "Bi 88%"}, {"frequency_cm-1": 168, "symmetry": "Ag", "allowed_in": "Raman", "gruneisen_parameter": null, "slope_cm-1_per_GPa": null, "kinetic_energy_and_motion": "O 86%; turns VO₆ groups"}, {"frequency_cm-1": 173, "symmetry": "Eg", "allowed_in": "Raman", "gruneisen_parameter": null, "slope_cm-1_per_GPa": null, "kinetic_energy_and_motion": "O 93%"}, {"frequency_cm-1": 188, "symmetry": "Au", "allowed_in": "infrared", "gruneisen_parameter": null, "slope_cm-1_per_GPa": null, "kinetic_energy_and_motion": "O 90%; bends VO₆ groups"}, {"frequency_cm-1": 206, "symmetry": "Eg", "allowed_in": "Raman", "gruneisen_parameter": null, "slope_cm-1_per_GPa": null, "kinetic_energy_and_motion": "O 89%; turns VO₆ groups"}, {"frequency_cm-1": 209, "symmetry": "Eu", "allowed_in": "infrared", "gruneisen_parameter": null, "slope_cm-1_per_GPa": null, "kinetic_energy_and_motion": "V 44%, O 32%, Bi 24%"}, {"frequency_cm-1": 220, "symmetry": "Au", "allowed_in": "infrared", "gruneisen_parameter": null, "slope_cm-1_per_GPa": null, "kinetic_energy_and_motion": "V 63%, O 25%"}, {"frequency_cm-1": 224, "symmetry": "Eu", "allowed_in": "infrared", "gruneisen_parameter": null, "slope_cm-1_per_GPa": null, "kinetic_energy_and_motion": "O 81%; stretches Bi–O"}, {"frequency_cm-1": 241, "symmetry": "Au", "allowed_in": "infrared", "gruneisen_parameter": null, "slope_cm-1_per_GPa": null, "kinetic_energy_and_motion": "O 95%; stretches Bi–O"}, {"frequency_cm-1": 250, "symmetry": "Eg", "allowed_in": "Raman", "gruneisen_parameter": null, "slope_cm-1_per_GPa": null, "kinetic_energy_and_motion": "O 90%; stretches Bi–O"}, {"frequency_cm-1": 257, "symmetry": "Eu", "allowed_in": "infrared", "gruneisen_parameter": null, "slope_cm-1_per_GPa": null, "kinetic_energy_and_motion": "O 80%"}, {"frequency_cm-1": 295, "symmetry": "Ag", "allowed_in": "Raman", "gruneisen_parameter": null, "slope_cm-1_per_GPa": null, "kinetic_energy_and_motion": "O 97%"}, {"frequency_cm-1": 301, "symmetry": "Eu", "allowed_in": "infrared", "gruneisen_parameter": null, "slope_cm-1_per_GPa": null, "kinetic_energy_and_motion": "O 98%"}, {"frequency_cm-1": 344, "symmetry": "Eg", "allowed_in": "Raman", "gruneisen_parameter": null, "slope_cm-1_per_GPa": null, "kinetic_energy_and_motion": "O 99%; bends VO₆ groups"}, {"frequency_cm-1": 345, "symmetry": "Ag", "allowed_in": "Raman", "gruneisen_parameter": null, "slope_cm-1_per_GPa": null, "kinetic_energy_and_motion": "O 98%; stretches Bi–O"}, {"frequency_cm-1": 375, "symmetry": "Au", "allowed_in": "infrared", "gruneisen_parameter": null, "slope_cm-1_per_GPa": null, "kinetic_energy_and_motion": "O 97%"}, {"frequency_cm-1": 379, "symmetry": "Ag", "allowed_in": "Raman", "gruneisen_parameter": null, "slope_cm-1_per_GPa": null, "kinetic_energy_and_motion": "O 100%; bends VO₆ groups"}, {"frequency_cm-1": 393, "symmetry": "Au", "allowed_in": "infrared", "gruneisen_parameter": null, "slope_cm-1_per_GPa": null, "kinetic_energy_and_motion": "O 90%"}, {"frequency_cm-1": 448, "symmetry": "Eg", "allowed_in": "Raman", "gruneisen_parameter": null, "slope_cm-1_per_GPa": null, "kinetic_energy_and_motion": "O 100%; stretches V–O antisymmetrically"}, {"frequency_cm-1": 465, "symmetry": "Eu", "allowed_in": "infrared", "gruneisen_parameter": null, "slope_cm-1_per_GPa": null, "kinetic_energy_and_motion": "O 96%; stretches Bi–O"}, {"frequency_cm-1": 471, "symmetry": "Au", "allowed_in": "infrared", "gruneisen_parameter": null, "slope_cm-1_per_GPa": null, "kinetic_energy_and_motion": "O 98%; stretches Bi–O"}, {"frequency_cm-1": 481, "symmetry": "Ag", "allowed_in": "Raman", "gruneisen_parameter": null, "slope_cm-1_per_GPa": null, "kinetic_energy_and_motion": "O 98%; stretches Bi–O"}, {"frequency_cm-1": 499, "symmetry": "Eg", "allowed_in": "Raman", "gruneisen_parameter": null, "slope_cm-1_per_GPa": null, "kinetic_energy_and_motion": "O 98%; stretches Bi–O"}, {"frequency_cm-1": 505, "symmetry": "Eu", "allowed_in": "infrared", "gruneisen_parameter": null, "slope_cm-1_per_GPa": null, "kinetic_energy_and_motion": "O 95%; stretches Bi–O"}, {"frequency_cm-1": 695, "symmetry": "Ag", "allowed_in": "Raman", "gruneisen_parameter": null, "slope_cm-1_per_GPa": null, "kinetic_energy_and_motion": "O 100%; stretches V–O symmetrically"}], "bulk_modulus_GPa": 86, "percent_change_of_axes_for_1_percent_of_volume": {"a": 0.37, "c": 0.26}}, "structure": {"cell": {"a": 10.185, "c": 9.321}, "sites": [["Bi", "18f", 0.0494, 0.2452, 0.6642], ["V", "3a", 0, 0, 0], ["O", "18f", 0.0419, 0.1713, 0.8865], ["O", "18f", 0.0408, 0.2048, 0.3869]], "relaxed_in": "r²SCAN", "starting_structure": "a calculated one from the Alexandria database"}, "ground_state": {"method": "r²SCAN", "program": "dft", "energy_above_hull_meV_per_atom": 103, "magnetic_order": "none"}, "notes_on_the_results": {"notes": ["The line at 33 cm⁻¹ would turn imaginary within the range of volume, so its slope holds only close to the relaxed crystal.", "If it's really a metal, free electrons largely hide the infrared lines.", "No shift counts as a value, since the structure is unstable as calculated.", "Its harmonic spectrum, by frozen waves, has a mode of 155i cm⁻¹ at q = (1/2, 0, 1/2), so the crystal may distort at 0 K, and all of this is for the undistorted structure.", "The remaining notes are on the crystal's structure and ground state.", "By learned potentials' estimate, a mixture with Bi₃VO₇ (from OQMD, space group P-1), which is large and not calculated here, lies about 6 meV per atom below the lowest calculated mixture of competing phases. That is too little for an estimate to count, so the energy above the hull may be too low. The estimate rests on a structure that a learned potential relaxed, and DFT didn't.", "The ground state's Fermi level lies about 0.3 eV below a gap of about 1.5 eV, with 1 hole between them for every 19 atoms."]}, "run_times": {"this_property": ["r²SCAN relaxation in a fixed cell, 5 runs (19 atoms, 325 k-points): from 23 s (2 steps) to 69 s (5 steps) on 16 vCPUs (Intel Xeon), summing to 3.7 min.", "r²SCAN DFPT Γ-point phonons with their ground state, 3 runs (19 atoms, 325 k-points): 60 min to 1.8 h each on 16 vCPUs (Intel Xeon), summing to 3.9 h.", "Together these used 63 vCPU-hours."]}}